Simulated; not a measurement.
{"formula": "NiPdF6", "space_group": "R-3", "property": "electronic permittivity and Born charges", "method": {"name": "HSE06 perturbation theory, with the ions held, on the structure from r²SCAN+U (U = 2.4 eV on Ni), in its magnetic order", "program": "dft", "known_error": "In our tests of HSE06 on 15 magnetic insulators, beside four in which it gave no value or didn't finish, the electronic permittivity was typically 6% from the measured one, and no crystal's mean error was much over 10%, except in two compounds of Eu, whose values were 20 and 51% too high."}, "notes": ["The indices and the reflectance, at normal incidence, hold well below the gap and above the vibrations, and the polarisability is by Clausius and Mossotti's relation. A single permittivity is a mean over directions, and the single index and the reflectance follow from the mean electronic permittivity. The principal indices are listed lowest first, and the birefringence is their spread.", "Tensors have x along a and y in the plane of a and b, and a Born tensor is that of the atom at its site's listed position, with a row for each direction of the field.", "The structure's stability wasn't tested in HSE06.", "The remaining notes are on the crystal's structure and ground state.", "In our tests on five chlorides and bromides, the gap in r²SCAN with a U was up to 1.5 eV too narrow. We have tested no fluoride, whose gap may be several eV too narrow.", "r²SCAN+U can choose the wrong magnetic order, or give one to a crystal that really has none."], "structure": {"cell": {"a": 4.897, "c": 13.543}, "sites": [["Ni", "3a", 0, 0, 0], ["Pd", "3b", 0, 0, 0.5], ["F", "18f", -0.0077, 0.3449, 0.751]], "relaxed_in": "r²SCAN+U (U = 2.4 eV on Ni)", "starting_structure": "a calculated one from the Materials Cloud three-dimensional crystals database, as copied in the data set Massive Atomic Diversity"}, "values": {"electronic_permittivity": 3.38, "refractive_index": 1.84, "principal_refractive_indices": [1.821, 1.821, 1.876], "birefringence": 0.055, "reflectance_below_the_gap": 0.087, "electronic_polarisability_Å3_per_formula_unit": 9.91, "electronic_permittivity_tensor": [[3.32, 0, 0], [0, 3.32, 0], [0, 0, 3.52]], "born_charges_e": [{"site": "Ni", "mean": 2.45, "tensor": [[2.31, 0.59, 0], [-0.59, 2.31, 0], [0, 0, 2.72]]}, {"site": "Pd", "mean": 3.4, "tensor": [[3.37, -0.4, 0], [0.4, 3.37, 0], [0, 0, 3.46]]}, {"site": "F", "mean": -0.97, "tensor": [[-1.34, -0.33, 0.79], [-0.26, -0.56, 0.27], [0.76, 0.28, -1.03]]}]}, "ground_state": {"method": "r²SCAN+U", "program": "dft", "energy_above_hull_meV_per_atom": 0, "magnetic_order": "ferromagnetic"}, "run_times": {"this_property": ["HSE06 single point (8 atoms, 4×4×4 k-mesh, spin-polarised): 17 s on 16 vCPUs (AMD EPYC).", "HSE06 DFPT permittivity and Born charges with their ground state (8 atoms, 4×4×4 k-mesh, 4×4×4 k-mesh for the field's response in a reduced basis, 3×3×3 k-mesh for the exact exchange in that response, spin-polarised): 10 min on 16 vCPUs (AMD EPYC).", "Together these used 2.9 vCPU-hours."]}}